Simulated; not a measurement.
{"formula": "RbK2AlSb2", "space_group": "Ibam", "property": "electric field gradients and quadrupole couplings", "method": {"name": "r²SCAN+rVV10", "program": "dft", "known_error": "In our tests on 74 crystals, 83 quadrupole couplings of various elements lay typically 10% from the measured ones, and within 25% four times in five, though small ones can be far off."}, "notes": ["The gradients are for atoms at rest. Vzz is the tensor's principal value of largest size. A coupling is the size of eQVzz/h, for the isotope's tabulated quadrupole moment Q (Stone, IAEA, INDC(NDS)-0833, 2021).", "Spin–orbit coupling is left out, which can move the gradients at and beside Sb. In our tests it moved some heavy elements' by next to nothing, and Bi's in Bi₂Se₃ by over half.", "The remaining notes are on the crystal's structure and ground state.", "Without spin–orbit coupling, a narrow gap in r²SCAN+rVV10 of a compound of Sb, Te, Hg or Tl can be too wide as well as too narrow."], "caution": "Some of these results are doubtful; see the notes after them.", "structure": {"cell": {"a": 8.91, "b": 14.477, "c": 7.158}, "sites": [["Rb", "4a", 0, 0, 0.25], ["K", "8j", 0.1825, 0.3215, 0], ["Al", "4b", 0.5, 0, 0.25], ["Sb", "8j", 0.1775, 0.5938, 0]], "relaxed_in": "r²SCAN+rVV10", "starting_structure": "a calculated one from the Open Quantum Materials Database"}, "values": {"sites": {"Rb": {"Vzz_1e21_V_per_m2": -8.25, "asymmetry": 0.09, "isotope": "87Rb", "quadrupole_coupling_size_MHz": 26.6, "highest_NQR_line_MHz": 13.3}, "K": {"Vzz_1e21_V_per_m2": -2.44, "asymmetry": 0.53, "isotope": "39K", "quadrupole_coupling_size_MHz": 3.55, "highest_NQR_line_MHz": 1.86}, "Al": {"Vzz_1e21_V_per_m2": 0.173, "asymmetry": 0.95, "isotope": "27Al", "quadrupole_coupling_size_MHz": 0.615, "highest_NQR_line_MHz": 0.164}, "Sb": {"Vzz_1e21_V_per_m2": -16.1, "asymmetry": 0.38, "Vzz_axis": "at 88° to its shortest bond (to Al)", "isotope": "121Sb", "quadrupole_coupling_size_MHz": 212, "highest_NQR_line_MHz": 61.8}}}, "ground_state": {"method": "r²SCAN+rVV10", "program": "dft", "energy_above_hull_meV_per_atom": 19, "magnetic_order": "none"}, "notes_on_the_results": {"notes": ["By Löwdin's projections, Sb's p orbital along the axis of Vzz holds 1.65 electrons, and the two across it 1.32 each on average. These counts move charge from anions to cations, so they compare only between sites with like neighbours, and to about 0.03 electron. In our tests such counts followed large changes of a gradient, but not always those of about 10%.", "Where the asymmetry is near 1, Vzz's sign and axis say little."]}, "run_times": {"this_property": ["r²SCAN+rVV10 single point with electric field gradients (12 atoms, 96 k-points): 25 s on 4 vCPUs (Intel Xeon).", "r²SCAN+rVV10 single point (12 atoms, 96 k-points): 53 s on 4 vCPUs (Intel Xeon).", "Together these used 5.2 vCPU-minutes."]}}